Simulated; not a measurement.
{"formula": "C8H12NNaO10", "space_group": "P-1", "property": "orbital make-up of the electronic states", "method": {"name": "r²SCAN+rVV10, with Löwdin's projections of the states", "program": "our DFT code", "known_error": "In our tests on 61 crystals, our DFT code and VASP agreed within 0.05 eV on a centre and 1 point on a share nine times in ten, but another choice of orbitals often changes a share by 10 to 60% of itself, and typically moves a centre by 0.1 eV, or by 0.3 for an early metal's d and 0.7 for a metal's p."}, "notes": ["Our DFT code projects the states on free atoms' orbitals, made orthogonal by Löwdin's method, and our own script averages over energy, so counts and shares are approximate.", "A shell's centre is the mean energy of the middle 80% of its filled states, over all its element's atoms, and its marks are the means around their 10% and 90% points. Its count includes its share of the bonds, so a formally empty shell has one too.", "What a shell has below the lowest energy that is counted, as in the 2s bands of N, O and F, is left out, so its count can be short.", "Energies are from the valence-band top, and states are counted down to −12 eV. A shell may have gaps between its marks, so its centre is a mean and needn't be a level. Weight in a distant band can pull a mark far out, and the centre too.", "The shares of the highest filled and the lowest empty state are means over any states that are degenerate with them. Those within 0.3 eV can differ, since a flatter band nearby can outweigh that state.", "The rest of the states lies in shells that aren't named, such as most elements' outer s, or in no orbital, as between the atoms. Most metals' empty p shells aren't projected on, so their neighbours' counts and shares take in part of that weight.", "The remaining notes are on the crystal's structure and ground state.", "The gap in r²SCAN+rVV10 is typically 20 to 30% too narrow, by our tests."], "structure": {"cell": {"a": 6.751, "b": 7.431, "c": 12.684, "alpha": 77.03, "beta": 82.96, "gamma": 74.89}, "sites": [["Na", "2i", 0.2466, 0.0151, 0.4901], ["C", "2i", 0.1373, 0.8833, 0.7859], ["C", "2i", 0.1596, 0.6997, 0.9776], ["C", "2i", 0.2015, 0.7023, 0.8666], ["C", "2i", 0.2083, 0.5312, 0.0536], ["C", "2i", 0.2877, 0.3608, 0.0195], ["C", "2i", 0.2995, 0.5336, 0.8309], ["C", "2i", 0.3321, 0.3657, 0.9092], ["C", "2i", 0.3617, 0.5305, 0.7126], ["O", "2i", -0.0002, 0.0143, 0.8285], ["O", "2i", 0.0716, 0.7806, 0.4929], ["O", "2i", 0.0865, 0.6584, 0.3032], ["O", "2i", 0.2047, 0.9056, 0.6914], ["O", "2i", 0.2426, 0.4878, 0.659], ["O", "2i", 0.2822, 0.1529, 0.2977], ["O", "2i", 0.355, 0.046, 0.9285], ["O", "2i", 0.4382, 0.2182, 0.5246], ["O", "2i", 0.4691, 0.8196, 0.2066], ["O", "2i", 0.4687, 0.4322, 0.3228], ["N", "2i", 0.4116, 0.1845, 0.8751], ["H", "2i", 0.018, 0.4155, 0.6891], ["H", "2i", 0.0355, 0.863, 0.2265], ["H", "2i", 0.0802, 0.7308, 0.4271], ["H", "2i", 0.0873, 0.8318, 1.0039], ["H", "2i", 0.133, 0.6735, 0.5481], ["H", "2i", 0.1774, 0.5314, 0.1393], ["H", "2i", 0.2246, 0.5735, 0.3029], ["H", "2i", 0.3171, 0.226, 0.0765], ["H", "2i", 0.3605, 0.0493, 0.2637], ["H", "2i", 0.375, 0.2345, 0.2952], ["H", "2i", 0.3835, 0.2951, 0.579], ["H", "2i", 0.4494, 0.3118, 0.4575]], "relaxed_in": "r²SCAN+rVV10", "starting_structure": "a measured one from the Crystallography Open Database"}, "values": {"filled_shells": {"C 2p": {"electrons_per_atom": 2.5, "centre_eV": -4.57, "lower_mark_eV": -9.2, "upper_mark_eV": -0.7}, "O 2p": {"electrons_per_atom": 4.8, "centre_eV": -3.04, "lower_mark_eV": -7.3, "upper_mark_eV": -0.5}, "N 2p": {"electrons_per_atom": 1.8, "centre_eV": -7.57, "lower_mark_eV": -8.5, "upper_mark_eV": -6.0}, "H 1s": {"electrons_per_atom": 0.4, "centre_eV": -5.95, "lower_mark_eV": -8.7, "upper_mark_eV": -3.1}}, "shares_within_0.3_eV_of_the_valence_band_top_percent": {"O 2p": 70, "C 2p": 28, "H 1s": 1, "the rest": 2}, "shares_within_0.3_eV_of_the_conduction_band_bottom_percent": {"O 2p": 45, "N 2p": 29, "C 2p": 24, "the rest": 2}, "shares_of_the_highest_filled_state_percent": {"O 2p": 55, "C 2p": 43, "the rest": 1}, "shares_of_the_lowest_empty_state_percent": {"O 2p": 44, "N 2p": 29, "C 2p": 25, "the rest": 3}}, "ground_state": {"method": "r²SCAN+rVV10", "program": "our DFT code", "energy_above_hull_meV_per_atom": 221, "magnetic_order": "none"}, "notes_on_the_results": {"notes": ["The remaining notes are on the crystal's structure and ground state.", "Its volume ends 5% smaller than in the measured structure from which it began. The calculation leaves out thermal and zero-point expansion."]}, "run_times": {"this_property": ["Our DFT code, r²SCAN+rVV10 single point with density of states (64 atoms, 48 k-points, 360-point k-mesh for the density of states): 2.9 min on 16 vCPUs (AMD EPYC)."]}}